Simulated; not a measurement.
{"formula": "CaCO3", "space_group": "R-3c", "property": "the electronic and static permittivities, Born charges and optical vibrations at Γ", "method": {"name": "the dielectric response, starting from the crystal as relaxed in RPBE", "program": "our DFT code", "run_in": "RPBE", "as_run": ["Our DFT code calculated the response to a field and the vibrations at Γ by perturbation theory in RPBE, for the relaxed crystal."], "by_quantity": ["birefringence: RPBE, of the electrons alone, at long wavelengths; in size", "refractive index: RPBE, of the electrons alone, at long wavelengths"], "in_general": "Perturbation theory gives the electronic permittivity and, except in most magnets, the Born charges. Where it can't take the ground state's functional, another stands in. Harmonic vibrations give the ions' part. Against measurements, r²SCAN's electronic permittivity was typically 5% off (HSE06's 2%), at worst 31% high or 66% low, and the top frequency 3%. Across 120 crystals, r²SCAN's static permittivity was typically 4% off below 20, and 21% above. Our DFT code gives the electrons' response and force constants. A repeat uses VASP. Our own scripts take slopes where runs give only forces or Berry phases, impose symmetry and sum rules, find the modes, and apply Gonze and Lee's formulas."}, "notes": ["Our DFT code calculated the response to a field and the vibrations at Γ by perturbation theory in RPBE, for the relaxed crystal."], "structure": {"cell": {"a": 5.097, "c": 17.704}, "sites": [["Ca", "6b", 0, 0, 0], ["C", "6a", 0, 0, 0.25], ["O", "18e", 0.2554, 0, 0.25]], "relaxed_in": "RPBE", "starting_structure": "a measured one from the Crystallography Open Database"}, "values": {"electronic_permittivity": 2.65, "static_permittivity": 8.9, "refractive_index": 1.627, "birefringence": 0.181, "lowest_optical_vibration_at_Γ_in_cm⁻¹": 120, "highest_vibration_at_Γ_without_the_longitudinal_shift_in_cm⁻¹": 1373, "highest_vibration_at_Γ_with_the_longitudinal_shift_in_cm⁻¹": 1485}, "notes_on_the_results": {"notes": ["Electronic permittivity ε∞, with the ions held: 2.84 in the plane of a and b and 2.26 along c, with a mean of 2.65. Well below the gap and above the vibrations, the mean gives a refractive index of 1.627, and the birefringence is 0.181, with the lower index for a field along c.", "Born charges in e, as means over directions: Ca +2.50, C +2.18 (principal values +0.20, +3.18 and +3.18), O −1.56 (principal values −2.60, −1.31 and −0.77).", "Static permittivity, with the ions free and the cell held: 9.52 in the plane of a and b and 7.60 along c, with a mean of 8.88. Of the 6.24 that the ions add to the mean, 1.98 comes from the vibration at 239 cm⁻¹ (kinetic energy 53% O and 42% Ca), 1.30 from that at 120 cm⁻¹ (71% O and 28% Ca) and 0.97 from that at 120 cm⁻¹ (75% O and 22% Ca). The polar vibrations' mean frequency, weighted by what each adds and taken over inverse squares, is 166 cm⁻¹.", "Optical vibrations at Γ, without the longitudinal shift, run from 120 to 1373 cm⁻¹, and number 27. The lowest one's kinetic energy is 75% O and 22% Ca, and the highest one's 74% C and 26% O. With the field that a long polar wave brings, the highest frequency in any direction is 1485 cm⁻¹."]}, "run_times": {"this_calculation": ["Our DFT code, RPBE DFPT Γ-point phonons, permittivity and Born charges with their ground state (10 atoms, 108 k-points): 35 s on 16 vCPUs (Intel Xeon)."]}}